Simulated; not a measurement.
{"formula": "Rb2CoAgH6", "space_group": "P-3m1", "property": "spin–orbit splittings at the band edges", "method": {"name": "r²SCAN with spin–orbit coupling", "program": "dft", "known_error": "In our tests on 11 semiconductors with no atom heavier than tellurium, r²SCAN's split-off energies were typically 5% under the measured ones (in Carrier and Wei, arXiv:cond-mat/0403409), while its gaps are usually too narrow, and its spin splittings have had only one test against measurement (Sakano et al., arXiv:1205.3005)."}, "notes": ["The bands, and so the gap, were made self-consistent with spin–orbit coupling, with no atom moved.", "The crystal has an inversion, which with time reversal keeps every level twofold, so no band's spins are split.", "The remaining notes are on the crystal's structure and ground state.", "The gap in r²SCAN is typically 20 to 30% too narrow, by our tests."], "structure": {"cell": {"a": 5.869, "c": 5.076}, "sites": [["Rb", "2d", "1/3", "2/3", 0.2366], ["Co", "1a", 0, 0, 0], ["Ag", "1b", 0, 0, 0.5], ["H", "6i", 0.1277, 0.8723, 0.8298]], "relaxed_in": "r²SCAN", "starting_structure": "a guess, made by putting other elements into another crystal's structure, and relaxing or resizing it with learned potentials"}, "values": {"r²SCAN_gap_without_the_coupling_eV": 2.27, "r²SCAN_gap_with_the_coupling_eV": 2.26, "valence_top_at": "Γ", "conduction_bottom_at": "L", "valence_spin_splitting_meV": 0, "valence_spin_splitting_coefficient_α_eV_Å": 0, "conduction_spin_splitting_meV": 0, "conduction_spin_splitting_coefficient_α_eV_Å": 0}, "ground_state": {"method": "r²SCAN", "program": "dft", "energy_above_hull_meV_per_atom": 0, "magnetic_order": "none"}, "notes_on_the_results": {"notes": ["Without the coupling, neither edge is a threefold level that lies clear of the other bands, so no split-off energy is given."]}, "run_times": {"this_property": ["r²SCAN+SOC single point with band energies (10 atoms, 80 k-points, with a search for the band edges over many further k-points): 5 s on 16 vCPUs (AMD EPYC)."]}}